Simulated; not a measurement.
{"formula": "Mg4ZnGa5", "space_group": "P4/mmm", "property": "orbital make-up of the electronic states", "method": {"name": "r²SCAN, with Löwdin's projections of the states", "program": "our DFT code", "known_error": "In our tests on 61 crystals, our DFT code and VASP agreed within 0.05 eV on a centre and 1 point on a share nine times in ten, but another choice of orbitals often changes a share by 10 to 60% of itself, and typically moves a centre by 0.1 eV, or by 0.3 for an early metal's d and 0.7 for a metal's p."}, "notes": ["Our DFT code projects the states on free atoms' orbitals, made orthogonal by Löwdin's method, and our own script averages over energy, so counts and shares are approximate.", "A shell's centre is the mean energy of the middle 80% of its filled states, over all its element's atoms, and its marks are the means around their 10% and 90% points. Its count includes its share of the bonds, so a formally empty shell has one too.", "In our tests against measurement (in arXiv:1505.05245 and arXiv:2007.11150), r²SCAN put the d states of Zn and Cd 1.6 to 3.2 eV too high.", "Energies are from the Fermi level, and states are counted down to −17 eV. A shell may have gaps between its marks, so its centre is a mean and needn't be a level. Weight in a distant band can pull a mark far out, and the centre too.", "Densities of states are of both spins, and are converged to about 5%, except beside narrow peaks and in dips. Those at the Fermi level are averaged over about 0.1 eV, so beside a steep edge they take in its tail.", "The rest of the states lies in shells that aren't named, such as most elements' outer s, or in no orbital, as between the atoms. Most metals' empty p shells aren't projected on, so their neighbours' counts and shares take in part of that weight."], "caution": "The crystal's structure or ground state is in some doubt; see the notes after the results.", "values": {"filled_shells": {"Zn 3d": {"electrons_per_atom": 10.0, "centre_eV": -7.9, "lower_mark_eV": -8.3, "upper_mark_eV": -7.6}, "Ga 4s": {"electrons_per_atom": 1.6, "centre_eV": -5.94, "lower_mark_eV": -9.2, "upper_mark_eV": -1.4}, "Ga 4p": {"electrons_per_atom": 2.7, "centre_eV": -3.3, "lower_mark_eV": -7.6, "upper_mark_eV": -0.7}}, "states_at_the_fermi_level_per_eV_per_atom": 0.33, "mean_states_per_eV_per_atom_in_ranges_from_the_fermi_level": {"−1.5 to 0 eV": 0.32, "−0.3 to 0 eV": 0.32, "0 to 0.3 eV": 0.33, "0 to 1.5 eV": 0.37}, "shares_at_the_fermi_level_percent": {"Ga 4p": 62, "Ga 4s": 16, "the rest": 22}, "states_at_the_fermi_level_per_eV_per_atom_of_its_element": {"Zn 3d": 0.013, "Ga 4s": 0.1, "Ga 4p": 0.4}}, "structure": {"cell": {"a": 3.426, "c": 15.553}, "sites": [["Mg", "2g", 0, 0, 0.1893], ["Mg", "2g", 0, 0, 0.3968], ["Zn", "1a", 0, 0, 0], ["Ga", "1d", 0.5, 0.5, 0.5], ["Ga", "2h", 0.5, 0.5, 0.0864], ["Ga", "2h", 0.5, 0.5, 0.2937]], "relaxed_in": "r²SCAN", "starting_structure": "a calculated one from the Alexandria database"}, "ground_state": {"method": "r²SCAN", "program": "our DFT code", "energy_above_hull_meV_per_atom": 99, "magnetic_order": "none"}, "notes_on_the_results": {"notes": ["Within 1.5 eV of the Fermi level the density of states, per eV and atom and averaged over about 0.1 eV, is highest (0.40) at +1.40 eV. Within 1.5 eV of the Fermi level it is lowest (0.30) at −0.35 eV.", "The remaining notes are on the crystal's structure and ground state.", "Started from a learned potential's guess instead, DFT relaxes the crystal into another form, with space group P4/mmm and 17.88 Å³ per atom, which is 10 meV per atom lower, and which the energy above the hull doesn't count."]}, "run_times": {"this_property": ["Our DFT code, r²SCAN single point with density of states (10 atoms, 300 k-points, 1,805-point k-mesh for the density of states): 14 s on 16 vCPUs (AMD EPYC)."]}}